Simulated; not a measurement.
{"step": "CH3NH2* → CH2NH2* + H*", "face": "Cu(111)", "about": "Part of a network of reactions for the thermal atomic layer deposition of Cu on itself. The slab was cut from the crystal at rev-vdW-DF2's lattice (a = 3.608 Å), and is 6.2 Å thick, with its lowest 50% of atoms held. In rev-vdW-DF2's tests of this slab with Cl, CO and an adatom, a finer k-mesh than the energies' moved an energy of adsorption by up to 0.02 eV (1.4%), a wider cell (where the site was the same) by 0.03 eV (2.2%), and more held layers by 0.04 eV (3.0%), where the percentages are of those energies' mean size.", "method": "Plane-wave PAW DFT in our DFT code. rev-vdW-DF2 made the structures and vibrations, from starts that learned potentials proposed, and r²SCAN+rVV10, optB88-vdW and RPBE are single points on those structures. optB88-vdW is close kin to rev-vdW-DF2, so their agreement shows little, and RPBE has no dispersion, so it binds large fragments too weakly. A star marks what is adsorbed. Each fragment is alone in its cell on a clean face, where a film that grows is crowded and rough. Energies are electronic, with no zero-point energy unless they say so. The slab is Cu64, with its lowest 32 atoms held, in a cell of 0.90 nm² by 22.5 Å, with a dipole correction. Its k-mesh is 2×2 shifted for structures and 4×4 shifted for energies, which are extrapolated from a Gaussian smearing of 0.2 eV. Each energy had a search for lower electronic states. rev-vdW-DF2's also tested for a magnet, and the other methods have spin only where it found one. Wavenumbers are with the slab held still, so by the reduced mass the stretch of a bond to one of its atoms is too low, by up to about half where that atom is much the lighter. Reactants and products are each at their lowest found, and apart, from runs that aren't among those timed here. Free molecules and solids were relaxed in rev-vdW-DF2 too, in cells and meshes of their own, and each method has one cutoff for them and the slab. Atoms count as bonded within 1.22 times the sum of their covalent radii plus 0.1 Å, and hollows of different stacking aren't told apart.", "search": "The learned potential PET-MAD began 18 scans and 40 guesses with the bonds half made, and refined the lowest, which it also tried at 24 other places. Another learned potential climbed from 32 copies of the lowest tops. DFT tried 4 of the lowest paths, and a lower one may exist. Moves between sites and conformers are taken to be faster than the step. One calculator jumped between all these structures, which is the likely cause of any warning on its trajectory's energy.", "known_errors": ["Against 15 barriers of small molecules on Ru, Rh, Ir and NiAl, derived from measurements (three are those of functionals that match molecular beams, one of them RPBE), the mean absolute error was 0.41 eV (46% of the mean size) in rev-vdW-DF2, 0.50 (55%) in r²SCAN+rVV10, 0.35 (39%) in optB88-vdW and 0.16 (18%) in RPBE. On average rev-vdW-DF2 put the 7 from the gas 0.56 eV (77%) too low, the 5 splittings on the surface 0.29 eV (31%) too low and the 3 recombinations 0.28 eV (22%) too high. In rev-vdW-DF2, 29 differences between them of over 0.2 eV (0.87 on average) were 58% off, and 86% had the right sign. So rev-vdW-DF2 missed our pass mark (0.2 eV and 25%, with differences under 50% off and 85% right in sign). RPBE met it. Trends between faces are barely tested. No measured case had a halogen, a precursor or a large ligand, or was on Mo or a silicide.", "A random 162 steps were searched again on PET-MAD alone, about three times as hard and from another seed. In rev-vdW-DF2 its top was over 0.1 eV lower (about 14% of a typical barrier) in 24, and that much higher in 11. Only 10 of the lower ones were converged saddles that lead to the products, and those were at most 0.5 eV lower.", "As a test of the program alone, VASP made r²SCAN+rVV10 single points on the same structures for 1099 steps of smaller fragments without spin. Its barriers differed from our DFT code's by a mean 0.004 eV (0.6% of their mean size), and by at most 0.03."], "outcome": "The top is a saddle that was converged on DFT's forces, with a negative curvature along its mode. DFT relaxations from its two sides gave the structures before and after it. Those could stop at 0.05 eV/Å, so either may be a shelf and no true minimum.", "top_above_the_reactants_eV": {"rev-vdW-DF2": 1.49, "r²SCAN+rVV10": 1.58, "optB88-vdW": 1.54, "RPBE": 1.52, "range": "0.09 eV, 6% of their mean size (0.09 eV without RPBE)"}, "top_above_the_free_molecule_eV": {"rev-vdW-DF2": 0.66, "r²SCAN+rVV10": 0.57, "optB88-vdW": 0.68, "RPBE": 1.32, "range": "0.75 eV, 93% of their mean size (0.11 eV without RPBE)", "signs": "agree"}, "reaction_energy_eV": {"rev-vdW-DF2": 0.93, "r²SCAN+rVV10": 0.8, "optB88-vdW": 0.99, "RPBE": 1.14, "range": "0.34 eV, 35% of their mean size (0.19 eV without RPBE)", "signs": "agree"}, "rates": {"about": "By transition-state theory, at kT/h over the highest in free energy of the top and the two sides, with no tunnelling, diffusion or count of equivalent paths. Where two fragments meet, a constant is per site, and is to be multiplied by both coverages. The adsorbate's atoms vibrate harmonically on a rigid slab, with imaginary modes and those under 50 cm⁻¹ raised to that, which understates the entropy of what is loosely bound.", "°C": [200, 300, 400], "forward": {"rev-vdW-DF2_zero_point_change_to_the_top_eV": -0.21, "rev-vdW-DF2_prefactor_over_the_top_at_300_°C_per_s": "6.9e+12", "log10_rate_constant_per_s": {"rev-vdW-DF2": [-0.8, 1.6, 3.4], "r²SCAN+rVV10": [-1.8, 0.8, 2.7], "optB88-vdW": [-1.4, 1.1, 2.9], "RPBE": [-1.2, 1.3, 3.1], "range": [1.0, 0.8, 0.7], "range_without_RPBE": [1.0, 0.8, 0.7]}}, "backward": {"rev-vdW-DF2_zero_point_change_to_the_top_eV": -0.04, "rev-vdW-DF2_prefactor_over_the_top_at_300_°C_per_s": "3.0e+13", "log10_rate_constant_per_s": {"rev-vdW-DF2": [7.9, 8.9, 9.7], "r²SCAN+rVV10": [5.5, 7.0, 8.0], "optB88-vdW": [8.0, 9.0, 9.7], "RPBE": [9.8, 10.5, 11.0], "range": [4.3, 3.5, 3.0], "range_without_RPBE": [2.5, 2.0, 1.7]}}, "from_the_gas": {"about": "Of an ideal gas that is trapped at every collision, and then either leaves or takes this step, on 15 sites a nm².", "collisions_per_site_and_s_at_10_Pa": [14000.0, 13000.0, 12000.0], "log10_chance_per_collision": {"rev-vdW-DF2": [-9.2, -8.0, -7.2], "r²SCAN+rVV10": [-8.3, -7.3, -6.5], "optB88-vdW": [-9.4, -8.2, -7.4], "RPBE": [-16.2, -13.9, -12.1], "range": [7.9, 6.6, 5.6], "range_without_RPBE": [1.1, 0.9, 0.9]}}}, "in_rev-vdW-DF2": {"apart": {"CH3NH2*": "N to 1 Cu", "CH2NH2*": "C to 1 Cu; N to 1 Cu", "H*": "H to 3 Cu"}, "along_the_path": {"before": {"eV_against_the_top_on_the_structures_mesh": -0.9, "parting_C1–H2_Å": 1.12, "bonded": "no bond to the slab"}, "top": {"eV_against_the_top_on_the_structures_mesh": 0.0, "parting_C1–H2_Å": 2.12, "bonded": "H to 3 Cu"}, "after": {"eV_against_the_top_on_the_structures_mesh": -0.22, "parting_C1–H2_Å": 2.71, "bonded": "C to 1 Cu; H to 3 Cu"}}, "at_the_top": {"bonds_to_the_slab_Å": {"H2–Cu(s)": [1.7, 1.79, 1.8]}, "own_bonds_Å": {"C1–H3": 1.09, "C1–H4": 1.09, "C1–N5": 1.34, "N5–H6": 1.02, "N5–H7": 1.02}, "bader_charge_e": 0.13, "bader_charges_e": {"C1": 0.48, "H2": -0.24, "H3": 0.1, "H4": 0.09, "N5": -1.11, "H6": 0.41, "H7": 0.41}, "work_function_eV": {"clean": 5.02, "with_it": 3.88}, "d_band_centre_of_the_bonded_atoms_when_clean_eV": -2.44, "largest_move_of_a_slab_atom_Å": 0.09, "wavenumbers_cm-1": "91i 42 61 118 188 281 538 668 675 731 858 942 1115 1279 1288 1458 1606 3079 3193 3337 3482", "structure_Å": "C1 0.00 0.00 2.76; H2 1.00 0.67 1.02; H3 -1.02 0.37 2.62; H4 0.76 0.69 3.11; N5 0.18 -1.31 2.96; H6 -0.50 -1.97 2.57; H7 1.12 -1.68 3.04; Cu(s) -0.26 0.00 0.08; Cu(s) 2.31 -0.01 0.02; Cu(s) 1.03 2.19 0.04"}}, "notes": ["No barrier was sought between the gas and its adsorbed state."], "run_times": ["a search for a fragment's poses with the learned potential PET-MAD (71 atoms): 145 s on 16 vCPUs (AMD EPYC).", "a search for a step's saddles with the learned potential PET-MAD (71 atoms): 1,000 s on 16 vCPUs (Intel Xeon).", "rev-vdW-DF2 search for a saddle and its ends in our DFT code, with the learned potential PET-MAD choosing the steps, 2 runs (71 atoms): 404 to 780 s each on 16 vCPUs (AMD EPYC).", "rev-vdW-DF2 relaxation of a slab in our DFT code (64 atoms): 33 s on 16 vCPUs (AMD EPYC).", "rev-vdW-DF2 single point on a slab in our DFT code, with a search for lower electronic states, 3 runs (64 to 71 atoms): 61 to 359 s each on 16 vCPUs (AMD EPYC, Intel Xeon).", "r²SCAN+rVV10 single point on a slab in our DFT code, with a search for lower electronic states, 2 runs (64 to 71 atoms): 155 to 156 s each on 16 vCPUs (AMD EPYC).", "optB88-vdW single point on a slab in our DFT code, with a search for lower electronic states, 2 runs (64 to 71 atoms): 51 to 127 s each on 16 vCPUs (AMD EPYC, Intel Xeon).", "RPBE single point on a slab in our DFT code, with a search for lower electronic states, 2 runs (64 to 71 atoms): 42 to 73 s each on 16 vCPUs (AMD EPYC, Intel Xeon).", "searches for saddles and their ends with a learned potential, and not DFT (71 atoms): 25 s on one shared H100.", "rev-vdW-DF2 force constants of an adsorbate by finite differences in our DFT code, 2 runs (71 atoms): 275 to 902 s each on 16 vCPUs (AMD EPYC, Intel Xeon)."]}